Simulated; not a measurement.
{"formula": "SrZnO2", "space_group": "Pna2_1", "property": "spin–orbit splittings at the band edges", "method": {"name": "r²SCAN with spin–orbit coupling", "program": "dft", "known_error": "In our tests on 11 semiconductors with no atom heavier than tellurium, r²SCAN's split-off energies were typically 5% under the measured ones (in Carrier and Wei, arXiv:cond-mat/0403409), while its gaps are usually too narrow, and its spin splittings have had only one test against measurement (Sakano et al., arXiv:1205.3005)."}, "notes": ["The bands, and so the gap, were made self-consistent with spin–orbit coupling, with no atom moved.", "The remaining notes are on the crystal's structure and ground state.", "The gap of an oxide of Zn, Cd, In or tetravalent Sn in r²SCAN is often half the real one."], "structure": {"cell": {"a": 6.274, "b": 7.218, "c": 5.542}, "sites": [["Sr", "4a", 0.1265, 0.1138, 0], ["Zn", "4a", 0.0728, 0.6309, 0.013], ["O", "4a", 0.0185, 0.5996, 0.3608], ["O", "4a", 0.1132, 0.1506, 0.4434]], "relaxed_in": "r²SCAN", "starting_structure": "a calculated one from the Alexandria database"}, "values": {"r²SCAN_gap_without_the_coupling_eV": 2.5, "r²SCAN_gap_with_the_coupling_eV": 2.5, "valence_top_at": "Γ", "conduction_bottom_at": "Γ", "valence_spin_splitting_meV": 4, "valence_spin_splitting_coefficient_α_eV_Å": "under 0.05", "conduction_spin_splitting_meV": 0, "conduction_spin_splitting_coefficient_α_eV_Å": "under 0.05"}, "measured": ["Measured on SrZnO2 (Pnma): band gap 3.95 eV (nanostructure, optical absorption edge)."], "ground_state": {"method": "r²SCAN", "program": "dft", "energy_above_hull_meV_per_atom": 87, "magnetic_order": "none"}, "notes_on_the_results": {"notes": ["Without the coupling, neither edge is a threefold level that lies clear of the other bands, so no split-off energy is given.", "Spins at the valence edge: the band's two branches lie 4.0 meV apart. The edge lies 0.073 Å⁻¹ from Γ, where time reversal makes them meet, and under 1 meV higher than the band there. Near Γ they have no splitting that is linear in k, or one with a coefficient under 0.05 eV Å. The fit gives about 0.027, which is too small to be resolved here.", "Spins at the conduction edge: the band's two branches lie within 1 meV of each other. Near Γ they have no splitting that is linear in k, or one with a coefficient under 0.05 eV Å.", "The remaining notes are on the crystal's structure and ground state.", "The crystal lies 87 meV per atom above another structure of this formula, a measured one (COD 1540012) in space group Pnma."]}, "run_times": {"this_property": ["r²SCAN+SOC single point with band energies (16 atoms, 36 k-points, with a search for the band edges over many further k-points): 57 s on 16 vCPUs (AMD EPYC)."]}}